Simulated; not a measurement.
{"property": "capture of carriers at a defect's level", "host": "β-Si₃N₄", "formula": "Si3N4", "space_group": "P6_3/m", "defect": "O on a site of N next to a vacancy of N", "symbol": "O_N–v_N", "level": "(-1/-2)", "lies_on": "site 1 of N's 2 kinds (3 Si at a mean 1.73 Å in the crystal) and site 2 of N's 2 kinds (3 Si at a mean 1.74 Å in the crystal)", "series": ["Capture at the levels of O_N–v_N in β-Si₃N₄", "Capture at the (-1/-2) level of O_N in β-Si₃N₄, alone and with a neighbouring defect", "Capture at the (-1/-2) level of v_N in β-Si₃N₄, alone and with a neighbouring defect"], "method": "Every value is calculated by DFT, and not measured, in our plane-wave PAW DFT code. Each is under its method's name: the screened hybrid HSE06; DD-r²SCAN, which is r²SCAN with a share of 1/ε∞ = 0.248 of unscreened exact exchange; the middle-range hybrid HISS; or plain r²SCAN, whose gap is too narrow. The cell has 168 sites, on r²SCAN's lattice, with one mean-value k-point and smooth cutoffs centred on 510 eV (HSE06 and HISS) and 540 eV (DD-r²SCAN and r²SCAN). Each charge's start came from a search of many sites, shapes and spins in r²SCAN and HSE06, on an earlier build. HSE06 relaxed those starts. To find two states that a downhill path joins, one charge's structure is then given the other charge and relaxed. Each method relaxed both states at those spins, and followed each along the line through the minima, with closed shells kept unpolarised. Lower electronic states were searched for at both minima's structures, and not at the other points. The points take a looser SCF tolerance than the default, which moved a test's energy by under 0.2 meV. Where the carrier leaves its orbital on the defect, the difference of the two curves is extended as a straight line. Levels have Kumagai and Oba's correction (Phys. Rev. B 89, 195205), and count from that method's own band edges. The ions beyond the cell are added, as a second vibration that a point charge displaces, to the relaxation energies, Huang–Rhys factors, light, barriers and cross-sections. Cross-sections follow Alkauskas, Yan and Van de Walle (Phys. Rev. B 90, 075202), on each method's anharmonic curves. All take HSE06's electron–phonon coupling with the bands within 26 meV of the edge, uncorrected for the cell's charge, and a point charge's Sommerfeld factor at HSE06's harmonic mean mass. That analysis is by our own code. There is no spin–orbit coupling, dispersion term, vibrational entropy or narrowing of the gap by vibrations.", "lab_check": {"result": "This kind missed most of the marks that were set before it was compared with measurements. Only its levels passed. The figures are HSE06's, mostly for Si, Ge and GaN, and no gate oxide or silicon nitride was checked.", "levels": "Passed in HSE06 and DD-r²SCAN, and missed in the other two. 55 of 57 were found, and missed by 0.13 eV on average (10% of the gap), and by up to 0.67. DD-r²SCAN's missed by 0.13, HISS's by 0.18 and r²SCAN's by 0.28. Differences within a host missed by 0.14 eV, which is 90% of their mean size, though those over 0.2 eV had the right sign in 93% of pairs. The only three in oxides (Ga₂O₃ and ZnO) were all about 0.4 eV too shallow (34 to 71% of their depth). HSE06's gaps of GaN and AlN are 8% too narrow, and the other hybrids' 5 to 16% too wide. Oxides' gaps may be further off.", "relaxation_energies": "Missed. 20 were too large by 0.17 eV on average (53% of the measured mean), as an offset and not a factor, and the other hybrids' were larger still. In GaN about 0.07 eV of that comes from how the measured ones are defined. Changes within a host were good to 28%, and those over 0.1 eV had the right sign in 96% of pairs. Ten phonon energies were 37% too low, largely as they leave out the ions beyond the cell.", "light": "Missed. All 16 energies were too low, by 0.45 eV on average (17%; DD-r²SCAN's missed by 12% and HISS's by 11%) and by up to 1.3 in ZnO, though changes over 0.2 eV within a host all had the right sign. Ten widths in GaN were within 11% on average, but their order was unreliable.", "cross_sections": "Missed badly. 30 of 44 got a value. The 16 that release under three times their relaxation energy were off by a median factor of 10, and by up to 10⁵. The other 14 were off by a median factor of about 6,000, and by up to 10¹⁰ or more, nearly all too low, as were all 7 at attractive centres.", "barriers": "Missed. The cross-sections' own had a value for only 11, which missed by 0.02 eV on average, or as much as their size. Of the 16 classical barriers on the curves, 8 were under 0.1 eV, and the rest were 0.12 to 2.3 eV. So a high barrier or a small cross-section here doesn't show that the real capture is slow."}, "known_error": "A random sample, of 69 levels of 25 defects, was repeated in HSE06 in a cell about twice as large, at one k-point. In gaps over 2 eV the levels moved by 0.3% of the gap on average, the relaxation energies by 1.5% of their mean and the barriers by 5% of theirs. In narrower gaps those were 1.3%, 7% and 27%, the last mostly in a few cases. Cross-sections typically moved under twofold, but at worst by over 10⁵ (in Ge). By the later, fuller set of those repeats, about one in nine distances between the minima, and one in seven Huang–Rhys factors, moved by 10% or more. Searching 26 crossings in all coordinates changed their barriers by about 20% of their mean, and lowered 5 by over 0.1 eV. In a small cell, VASP's HSE06 repeated 172 sums of the two relaxation energies to 0.3% of their mean in the wider gaps, and to 0.5% in the narrower. In one more it ended in another electronic state, and was 55% higher. A barrier that rests on an extended curve is rough. Searching 61 defects again, with three times the random moves, found a lower state at 7 of their 183 stable charges (4%).", "definitions": "Q is the mass-weighted distance along the straight line from the higher charge's minimum (x = 0) to the lower's (x = 1). A charge's relaxation energy is its energy at the other's structure above its own minimum. Its phonon energy is from the cell's curvature along Q about that minimum, and its Huang–Rhys factor counts the phonons in its relaxation. A barrier on the curves is the least classical energy at which the two states meet, with the carrier at its band's edge. Tunnelling or a crossing off the line can make a real activation energy far lower, and a repulsive centre's field adds to it. Marcus's is (released − λ)²/4λ, for the mean relaxation energy λ, where the two are within twofold. A capture is inverted if it releases more than the final charge's relaxation energy. Light's energies are vertical ones, between the level and that band's edge. They're given where they lie in the gap and both charges keep the carrier on the defect, and don't show that it glows. A width is at half height, for a Gaussian. It takes one vibration along the line for all those in the cell, and so is narrower than they would give wherever soft and stiff ones both take part. A cross-section is for direct capture by many phonons alone, into one final structure, and is the coefficient over √(3kT/m), with the density-of-states mass. It leaves out capture through excited or hydrogen-like states, other vibrations, Auger capture and light, so a real one can be far larger. The carrier is taken to be in its band, though many oxides trap holes by themselves. A host's atom between the sites, with an empty site beside it, has sometimes just swung aside by about 1 Å, with its bonds whole. A small v is a vacancy.", "band_gap_eV": {"HSE06": 5.77, "DD-r²SCAN": 6.95, "HISS": 6.62, "r²SCAN": 4.99}, "level_above_valence_band_eV": {"HSE06": 4.2, "DD-r²SCAN": 4.88, "HISS": 4.86, "r²SCAN": 3.61}, "distance_between_the_minima_u½Å": {"HSE06": 2.43, "DD-r²SCAN": 2.27, "HISS": 2.22, "r²SCAN": 2.4}, "longest_move_of_an_atom_Å": {"HSE06": 0.42, "DD-r²SCAN": 0.39, "HISS": 0.38, "r²SCAN": 0.41}, "part_of_each_relaxation_energy_from_ions_beyond_the_cell_eV": 0.21, "states": [{"charge": -1, "net_spin_μB": 1, "structure_in_HSE06": "One O lies on a 3-fold site of N, with 2 Si at 1.64 to 1.65 Å. A 3-fold site of N is empty, 2.95 Å from the O. Of the host's other atoms, these have drawn together: Si–Si from 3.05 to 2.33 Å and Si–Si from 3.05 to 2.33 Å.", "relaxation_energy_eV": {"HSE06": 1.02, "DD-r²SCAN": 1.02, "HISS": 1.04, "r²SCAN": 0.98}, "phonon_energy_meV": {"HSE06": 30, "DD-r²SCAN": 33, "HISS": 34, "r²SCAN": 30}, "Huang_Rhys_factor": {"HSE06": 29.0, "DD-r²SCAN": 27.0, "HISS": 26.0, "r²SCAN": 27.0}}, {"charge": -2, "net_spin_μB": 0, "structure_in_HSE06": "One Si lies between the sites, with 2 N at 2.04 Å and 2 Si at 2.33 Å. One O lies on a 3-fold site of N, with 2 Si at 1.63 to 1.64 Å. A 4-fold site of Si is empty, 1.34 Å from the Si and 1.96 Å from the O. A 3-fold site of N is empty, 1.23 Å from the Si and 2.96 Å from the O. The two empty sites are 1.73 Å apart. Those two atoms are 3.20 Å apart.", "relaxation_energy_eV": {"HSE06": 0.87, "DD-r²SCAN": 0.87, "HISS": 0.88, "r²SCAN": 0.84}, "phonon_energy_meV": {"HSE06": 35, "DD-r²SCAN": 36, "HISS": 37, "r²SCAN": 34}, "Huang_Rhys_factor": {"HSE06": 21.0, "DD-r²SCAN": 20.0, "HISS": 20.0, "r²SCAN": 20.0}}], "electron_capture": {"reaction": "O_N–v_N(-1) + e⁻ → O_N–v_N(-2)", "centre": "repulsive", "energy_released_eV": {"HSE06": 1.57, "DD-r²SCAN": 2.07, "HISS": 1.77, "r²SCAN": 1.38}, "barrier_rests_on_an_extended_curve_in": "HSE06, DD-r²SCAN and HISS", "Marcus's_barrier_eV": {"HSE06": 0.1, "DD-r²SCAN": 0.34, "HISS": 0.17, "r²SCAN": 0.06}, "emitted_light_eV": {"HSE06": 0.7, "DD-r²SCAN": 1.2, "HISS": 0.89, "r²SCAN": 0.54}, "its_width_at_0_K_eV": {"HSE06": 0.47, "DD-r²SCAN": 0.49, "HISS": 0.49}, "absorbed_light_that_frees_the_carrier_eV": {"HSE06": 2.59, "DD-r²SCAN": 3.09, "HISS": 2.81, "r²SCAN": 2.36}, "doubts_on_the_cross_section": "With the coupling at O_N–v_N(-1) instead, HSE06 gives 5.7e-21 cm².", "direct_multiphonon_cross_section_at_300_K_cm²": {"HSE06": 1.9e-19, "DD-r²SCAN": 7.4e-22, "HISS": 2.9e-20, "r²SCAN": 7.2e-19}, "its_range_among_the_hybrids_in_decades": 2.4, "in_HSE06": {"coupling_eV_per_u½Å": 0.017, "coupling_taken_at": "O_N–v_N(-2)", "Sommerfeld_factor_at_300_K": 0.0019, "coefficient_at_300_K_cm³_per_s": 2.6e-12, "cross_section_cm²": {"150 K": 1.7e-20, "450 K": 7.1e-19}, "its_activation_energy_near_300_K_eV": 0.09}}, "hole_capture": {"reaction": "O_N–v_N(-2) + h⁺ → O_N–v_N(-1)", "centre": "attractive", "energy_released_eV": {"HSE06": 4.2, "DD-r²SCAN": 4.88, "HISS": 4.86, "r²SCAN": 3.61}, "barrier_rests_on_an_extended_curve_in": "HSE06, DD-r²SCAN, HISS and r²SCAN", "barrier_on_the_curves_eV": {"DD-r²SCAN": "over 2.5", "HISS": "over 2.5"}, "Marcus's_barrier_eV": {"HSE06": "over 2.5", "DD-r²SCAN": "over 2.5", "HISS": "over 2.5", "r²SCAN": 2.0}, "emitted_light_eV": {"HSE06": 3.18, "DD-r²SCAN": 3.86, "HISS": 3.81, "r²SCAN": 2.63}, "its_width_at_0_K_eV": {"HSE06": 0.56, "DD-r²SCAN": 0.58, "HISS": 0.59, "r²SCAN": 0.55}, "absorbed_light_that_frees_the_carrier_eV": {"HSE06": 5.06, "DD-r²SCAN": 5.75, "HISS": 5.73, "r²SCAN": 4.45}, "doubts_on_the_cross_section": "In HSE06 the capture releases over three times its relaxation energy, where one vibration gives far too little, and other routes usually take over. An attractive centre often captures much faster through its hydrogen-like states.", "direct_multiphonon_cross_section_at_300_K_cm²": {"HSE06": "under 1e-24", "DD-r²SCAN": "under 1e-24", "HISS": "under 1e-24", "r²SCAN": "under 1e-24"}, "in_HSE06": {"coupling_eV_per_u½Å": 0.0002, "coupling_taken_at": "O_N–v_N(-1)", "Sommerfeld_factor_at_300_K": 41.0}}, "agreement_between_methods": {"the_level_lies": {"in the gap's upper half": "HSE06, DD-r²SCAN, HISS and r²SCAN"}, "the_lower_barrier_on_the_curves_is": {"the electron's": "HSE06, DD-r²SCAN, HISS and r²SCAN"}, "the_electron's_capture_is": {"inverted": "HSE06, DD-r²SCAN, HISS and r²SCAN"}, "the_hole's_capture_is": {"inverted": "HSE06, DD-r²SCAN, HISS and r²SCAN"}, "range_of_λ_among_the_hybrids_as_percent_of_its_mean": 2}, "atoms_in_HSE06": {"orbital_that_takes_the_carrier": "By Löwdin's projections at x = 0.5 and one k-point, which can make like atoms differ, it has 62% on Si1 (mostly p), 6% on Si5 (mostly p) and 6% on Si4 (mostly p), and 2% on the half of the atoms that is furthest from the defect.", "bonds_and_near_distances_that_change_most_Å_from_-1_to_-2": ["Si1–N2 1.905 → 2.039", "Si1–N1 1.905 → 2.037", "Si4–Si5 3.060 → 2.966", "Si7–N2 1.723 → 1.692", "N1–Si6 1.722 → 1.692", "Si4–N4 1.782 → 1.811", "Si5–N3 1.783 → 1.811"], "columns": "atom | place at x = 0, in Å from the defect's middle | move to x = 1, in Å | moments at x = 0 and 1, in μB | Bader charges likewise", "nearest_atoms": ["O1 | -0.67 1.32 0.00 | 0.00 0.01 0.00 | 0.02 0.00 | -1.69 -1.69", "Si1 | -0.37 -1.44 0.00 | -0.06 -0.42 0.00 | 0.51 0.00 | 1.93 1.36", "Si2 | 0.89 1.84 0.00 | 0.00 -0.01 0.00 | 0.02 0.00 | 3.22 3.22", "Si3 | -2.08 2.17 0.00 | 0.00 0.00 0.00 | 0.00 0.00 | 3.22 3.22", "Si4 | 1.37 -1.74 1.53 | -0.01 0.00 -0.05 | 0.07 0.00 | 1.85 1.78", "Si5 | 1.36 -1.74 -1.53 | -0.01 0.00 0.05 | 0.07 0.00 | 1.85 1.77", "N1 | -1.62 -1.21 1.42 | -0.07 0.04 0.03 | 0.04 0.00 | -2.35 -2.34", "N2 | -1.62 -1.21 -1.42 | -0.07 0.04 -0.03 | 0.04 0.00 | -2.35 -2.34", "Si6 | -0.91 -0.64 2.88 | -0.01 0.00 -0.02 | 0.01 0.00 | 3.18 3.18", "Si7 | -0.91 -0.64 -2.88 | -0.01 0.00 0.02 | 0.01 0.00 | 3.18 3.18"]}, "curves_in_HSE06": {"columns": "x | Q in u½Å | the cell's energy in eV above its own minimum, of O_N–v_N(-1) | of O_N–v_N(-2). Brackets mark a point that the curve leaves out, as one charge's electrons are changing their state there or before it, and a dash one that wasn't obtained.", "points": ["-1.89 | -4.58 | 2.614 | –", "-1.48 | -3.60 | 1.458 | –", "-1.07 | -2.59 | 0.663 | (2.078)", "-0.45 | -1.08 | 0.107 | 1.165", "0.00 | 0.00 | 0.000 | 0.661", "0.25 | 0.61 | 0.042 | 0.409", "0.50 | 1.21 | 0.183 | 0.197", "0.75 | 1.82 | 0.438 | 0.052", "1.00 | 2.43 | 0.812 | 0.000", "1.41 | 3.44 | 1.684 | 0.154", "1.82 | 4.41 | (2.281) | 0.598", "2.26 | 5.48 | – | 1.382", "2.75 | 6.67 | – | 2.563"]}, "host_crystal": {"primitive_cell_Å": ["0.0000 0.0000 -2.9061", "3.8027 -6.5865 0.0000", "-7.6055 0.0000 0.0000"], "supercell_matrix": [[0, 2, 1], [0, 1, -1], [-4, -1, 0]], "nearest_image_Å": 13.2, "means_over_directions_in_r²SCAN": {"optical_permittivity": 4.02, "static_permittivity": 7.75, "mean_longitudinal_optical_phonon_meV": 130}, "masses_of_one_band_and_valley_in_HSE06": {"electron": {"density_of_states": 0.71, "harmonic_mean": 0.47}, "hole": {"density_of_states": 1.0, "harmonic_mean": 0.96}}}, "run_times": ["HSE06 relaxation and search for lower electronic states in our DFT code, 3 runs (167 atoms): 17 to 34 s each on one H100.", "HSE06 in our DFT code: both charges' relaxations, the points of both curves, and the searches for lower electronic states (167 atoms): 123 s on one H100.", "HSE06 relaxation of the perfect supercell, and band edges in the primitive cell, in our DFT code (168 atoms): 12 s on one H200.", "HSE06 electron–phonon couplings with the band edges in our DFT code (167 atoms): 108 s on one H100.", "DD-r²SCAN in our DFT code: both charges' relaxations, the points of both curves, and the searches for lower electronic states (167 atoms): 216 s on one H100.", "DD-r²SCAN relaxation of the perfect supercell, and band edges in the primitive cell, in our DFT code (168 atoms): 16 s on one H200.", "HISS in our DFT code: both charges' relaxations, the points of both curves, and the searches for lower electronic states (167 atoms): 164 s on one H100.", "HISS relaxation of the perfect supercell, and band edges in the primitive cell, in our DFT code (168 atoms): 27 s on one H200.", "r²SCAN in our DFT code: both charges' relaxations, the points of both curves, and the searches for lower electronic states (167 atoms): 659 s on 32 vCPUs (AMD EPYC 9755).", "r²SCAN relaxation of the perfect supercell, and band edges in the primitive cell, in our DFT code (168 atoms): 9 s on 32 vCPUs (AMD EPYC)."]}